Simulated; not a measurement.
{"formula": "KPb2OsO6", "space_group": "P2_1/c", "property": "Mössbauer parameters", "of": {"nucleus": "189Os"}, "method": {"name": "r²SCAN", "program": "dft", "known_error": "These runs use the DFT code's usual PAW data, as the ground state did."}, "notes": ["The parameters are for atoms at rest. Velocities are for the γ ray of 36.2 keV. The coupling is eQVzz, for the ground level's tabulated quadrupole moment Q of +860 mb (Stone, IAEA, INDC(NDS)-0833, 2021).", "The hyperfine field rests on the calculated magnetic order, leaves out its orbital and dipolar parts, which can be as large, and isn't given as a value. It has hardly been tested at this nucleus, and may be several times off.", "The isomer shift is against a source of ¹⁸⁹Ir, from the density at the nucleus by a straight line that is fitted to the measured shifts of 5 sites. So few sites, none of them in an alloy, make the known error itself unsure, and three of them are complex ions, which we calculated in salts of our own choice. We haven't compared this nucleus's calculated couplings with measured ones.", "Spin–orbit coupling is left out, which can move the gradients at and beside Pb and Os. In our tests it moved some heavy elements' by next to nothing, and Bi's in Bi₂Se₃ by over half.", "The gradients are those of the magnetic state, whose order, uneven filling of the orbitals or slight distortion can give a site a gradient or an asymmetry that the structure's symmetry forbids.", "The gradient at Os depends on how its open d shell is filled, which spin–orbit coupling, left out here, can change. In our tests on four salts of Fe with nearly degenerate d orbitals, the splittings were mostly 1.6 to 3 times too large.", "The remaining notes are on the crystal's structure and ground state.", "Without a U, r²SCAN can turn an insulating oxide or halide with moments into a metal.", "The magnetic orders were compared without spin–orbit coupling, which is strong on Os, and can change which is lowest.", "r²SCAN can give a metal moments that are too large, or that the real one lacks, and can choose the wrong order."], "caution": "The crystal's structure or ground state is in some doubt; see the notes after the results.", "values": {"sites": {"Os": {"isomer_shift_mm_per_s": -1.53, "quadrupole_coupling_mm_per_s": 4.16, "Vzz_1e21_V_per_m2": 5.85, "asymmetry": 0.59, "Vzz_axis": "at 71° to its shortest bond (to O)", "contact_hyperfine_field_T": null}}}, "structure": {"cell": {"a": 5.657, "b": 6.564, "c": 9.994, "beta": 123.26}, "sites": [["K", "2a", 0, 0, 0], ["Pb", "4e", 0.2177, 0.0393, 0.7216], ["Os", "2d", 0.5, 0, 0.5], ["O", "4e", 0.1876, 0.1458, 0.4845], ["O", "4e", 0.2485, 0.7123, 0.8908], ["O", "4e", 0.418, 0.1095, 0.3032]], "relaxed_in": "r²SCAN", "starting_structure": "a calculated one from the Alexandria database"}, "ground_state": {"method": "r²SCAN", "program": "dft", "energy_above_hull_meV_per_atom": 16, "magnetic_order": "ferromagnetic", "kind_of_order_is_decided_in_this_method": false}, "notes_on_the_results": {"notes": ["At Os the calculation gives a contact hyperfine field of −39.4 T, counted as positive along the crystal's net spin moment.", "By Löwdin's projections in the DFT code, Os's d orbitals hold 5.53 electrons, and dxy + dx²−y² − (dxz + dyz)/2 − dz² is +0.07, with z along the axis of Vzz. These counts move charge from anions to cations, so they compare only between sites with like neighbours, and to about 0.03 electron. A positive imbalance makes Vzz more positive, but uneven p orbitals, which aren't counted, often outweigh it.", "The remaining notes are on the crystal's structure and ground state.", "The magnetic order is undecided, since the lowest states are too close to rank with confidence."]}, "run_times": {"this_property": ["r²SCAN single point with electric field gradients (20 atoms, 630 k-points, spin-polarised): 2.3 min on 16 vCPUs (Intel Xeon).", "r²SCAN single point with electric field gradients on a coarser k-mesh as a check (20 atoms, 300 k-points, spin-polarised): 45 s on 16 vCPUs (Intel Xeon).", "r²SCAN single point (20 atoms, 288 k-points, spin-polarised): 99 s on 16 vCPUs (Intel Xeon).", "Together these used 76 vCPU-minutes."]}}